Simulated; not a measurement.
{"formula": "ScHfZr2N", "space_group": "P4/mmm", "property": "plasma frequency and Fermi velocity", "method": {"name": "r²SCAN", "program": "The DFT code and BoltzTraP2 26.3.1", "known_error": "In our tests on 28 metals, its plasma frequencies missed the measured ones by 13% in the median and were mostly too high, most of all in the magnets Fe and FeSn, at 1.7 and 2.6 times the measured."}, "notes": ["BoltzTraP2 interpolated the bands from 1320 irreducible k-points. The sums over the Fermi surface are at 300 K, without spin–orbit coupling. The plasma frequency is Drude's, unscreened. All electrons are taken to have one mean free path λ, which isn't calculated. Correlations that make electrons heavier are left out."], "structure": {"cell": {"a": 4.614, "c": 4.423}, "sites": [["Sc", "1a", 0, 0, 0], ["Hf", "1c", 0.5, 0.5, 0], ["Zr", "2e", 0, 0.5, 0.5], ["N", "1d", 0.5, 0.5, 0.5]], "relaxed_in": "r²SCAN", "starting_structure": "a calculated one from the Alexandria database"}, "values": {"plasma_frequency_eV": 3.21, "rms_fermi_velocity_1e5_m_per_s": 2.92, "resistivity_times_mean_free_path_1e-16_ohm_m2": 14.6, "lowest_plasma_frequency_eV": 2.89, "highest_plasma_frequency_eV": 3.35, "resistivity_times_mean_free_path_along_best_axis_1e-16_ohm_m2": 13.2, "resistivity_times_mean_free_path_along_worst_axis_1e-16_ohm_m2": 18.6}, "ground_state": {"method": "r²SCAN", "program": "dft", "energy_above_hull_meV_per_atom": 135, "magnetic_order": "none"}, "notes_on_the_results": {"notes": ["The plasma frequency is 3.35 eV in the ab plane and 2.89 along c, with a root mean square of 3.21. On their own k-mesh, these sums have 0.87 states per eV and atom at the Fermi level.", "The resistivity times λ is 13.2 × 10⁻¹⁶ Ω m² in the ab plane and 18.6 along c, with a harmonic mean of 14.6."]}, "run_times": {"this_property": ["r²SCAN single point with band energies, 5 runs (5 atoms, 432 k-points): from 10 s (bands at 90 k-points) to 20 s (bands at 320 k-points) on 4 vCPUs (Intel Xeon), summing to 84 s.", "r²SCAN single point with band energies, 2 runs (5 atoms, 432 k-points): 5 s (bands at 512 k-points) and 19 s (bands at 1,320 k-points) on 16 vCPUs.", "BoltzTraP2, band interpolation and Boltzmann transport, 4 runs (5 atoms, 5 bands): from 3 s (90 irreducible k-points) to 13 s (1,320 irreducible k-points) on 4 vCPUs (AMD EPYC), summing to 23 s.", "Together these used 14 vCPU-minutes."]}}